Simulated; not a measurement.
{"formula": "C16H13BrO4", "space_group": "P-1", "property": "spin–orbit splittings at the band edges", "method": {"name": "r²SCAN with spin–orbit coupling", "program": "dft", "known_error": "In our tests on 11 semiconductors with no atom heavier than tellurium, r²SCAN's split-off energies were typically 5% under the measured ones (in Carrier and Wei, arXiv:cond-mat/0403409), while its gaps are usually too narrow, and its spin splittings have had only one test against measurement (Sakano et al., arXiv:1205.3005)."}, "notes": ["The bands, and so the gap, were made self-consistent with spin–orbit coupling, with no atom moved.", "The crystal has an inversion, which with time reversal keeps every level twofold, so no band's spins are split.", "Coordinates of k are in the reciprocal axes of the conventional cell.", "The remaining notes are on the crystal's structure and ground state.", "In a crystal of molecules, the gap in r²SCAN+rVV10 was typically 35 to 45% narrower than by G₀W₀ in our tests."], "values": {"r²SCAN_gap_without_the_coupling_eV": 2.67, "r²SCAN_gap_with_the_coupling_eV": 2.67, "valence_top_at": "zone-boundary point k = (0.5, −0.5, 0)", "conduction_bottom_at": "near k = (0.29, −0.29, 0.08)", "valence_spin_splitting_meV": 0, "valence_spin_splitting_coefficient_α_eV_Å": 0, "conduction_spin_splitting_meV": 0, "conduction_spin_splitting_coefficient_α_eV_Å": 0}, "structure": {"cell": {"a": 7.842, "b": 7.643, "c": 11.152, "alpha": 86.99, "beta": 84.32, "gamma": 89.9}, "sites": [["C", "2i", 0.0287, 0.1281, 0.3485], ["C", "2i", 0.0451, 0.2317, 0.4455], ["C", "2i", 0.0583, 0.7631, 0.0154], ["C", "2i", 0.0863, 0.5244, 0.1636], ["C", "2i", 0.083, 0.4565, 0.7924], ["C", "2i", 0.1028, 0.7126, 0.4887], ["C", "2i", 0.1112, 0.2185, 0.9396], ["C", "2i", 0.1307, 0.9222, 0.683], ["C", "2i", 0.1593, 0.6357, 0.0686], ["C", "2i", 0.1833, 0.3256, 0.8426], ["C", "2i", 0.2647, 0.7596, 0.5192], ["C", "2i", 0.2771, 0.8655, 0.6165], ["C", "2i", 0.3601, 0.2918, 0.7936], ["C", "2i", 0.4086, 0.7283, 0.9427], ["C", "2i", 0.4072, 0.6034, 0.3374], ["C", "2i", 0.4241, 0.7061, 0.4487], ["H", "2i", 0.0894, 0.6341, 0.4119], ["H", "2i", 0.1104, 0.8451, 0.9387], ["H", "2i", 0.1403, 1.0069, 0.7568], ["H", "2i", 0.1385, 0.5414, 0.7179], ["H", "2i", 0.1653, 0.4227, 0.2006], ["H", "2i", 0.1703, 0.2635, 0.4716], ["H", "2i", 0.1906, 0.121, 0.9807], ["H", "2i", 0.3258, 0.6741, 0.2775], ["H", "2i", 0.3516, 0.4748, 0.3643], ["H", "2i", 0.3526, 0.7165, 0.8575], ["H", "2i", 0.4025, 0.9048, 0.6387], ["H", "2i", 0.3994, 0.8634, 0.9702], ["H", "2i", 0.4582, 0.3124, 0.0677], ["O", "2i", 0.3266, 0.6105, 0.0345], ["O", "2i", 0.4294, 0.4285, 0.7237], ["O", "2i", 0.4373, 0.1564, 0.8124], ["O", "2i", 0.4346, 0.2577, 0.5229], ["Br", "2i", 0.2301, 0.0491, 0.259]], "relaxed_in": "r²SCAN+rVV10", "starting_structure": "a measured one from the Crystallography Open Database"}, "ground_state": {"method": "r²SCAN+rVV10", "program": "dft", "energy_above_hull_meV_per_atom": 237, "magnetic_order": "none"}, "notes_on_the_results": {"notes": ["Without the coupling, neither edge is a threefold level that lies clear of the other bands, so no split-off energy is given.", "The remaining notes are on the crystal's structure and ground state.", "Its volume ends 7% smaller than in the measured structure from which it began. The calculation leaves out thermal and zero-point expansion."]}, "run_times": {"this_property": ["r²SCAN single point, 2 runs (68 atoms): 5 s (18 k-points) and 13 s (64 k-points) on 16 vCPUs (AMD EPYC).", "r²SCAN single point with band energies, 3 runs (68 atoms, 18 k-points): from 16 s (bands at 15 k-points) to 35 s (bands at 95 k-points) on 16 vCPUs, summing to 70 s.", "r²SCAN+SOC single point with band energies (68 atoms, 18 k-points, with a search for the band edges over many further k-points): 43 s on 16 vCPUs (AMD EPYC).", "Together these used 35 vCPU-minutes."]}}